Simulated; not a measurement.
{"formula": "Ni2PdNpO8", "space_group": "Cmmm", "property": "magnetic ground state among collinear orders", "method": {"name": "r²SCAN+U (U = 2.4 eV on Ni and 1 eV on Np)", "program": "dft", "known_error": "On oxides and halides with a U in our tests, it told rightly whether a magnet has a net moment or is an antiferromagnet in 158 of 184, missed measured ordered moments by 0.3 μB on average, and gave an order to 10 of 11 that really have none."}, "notes": ["The moments are spins alone, and a site's is that within a sphere whose radius is about 0.4 of its atom's shortest bond.", "A label such as O1 counts that element's sites, in the structure's order.", "The values with spin–orbit coupling rest on a further run, with no atom moved and the spins started along c. All the others leave it out. A small change in an actinide's spin doesn't show that the coupling matters little.", "The polarisation is averaged over about 0.1 eV.", "The moments on neptunium are the spins alone, without the orbital moment, which opposes the spin and is usually as large or larger. The real moments on neptunium, and their order, may be quite different, or they may vanish."], "caution": "Some of these results are doubtful; see the notes after them.", "values": {"magnetic_order": "ferromagnetic", "kind_of_order_is_decided_in_this_method": true, "net_moment_μB_per_formula_unit": 5.0, "magnetisation_T": 0.44, "site_moments_μB": {"Ni": 1.5, "Pd": 0.17, "Np": 1.14, "O1": 0.3, "O2": -0.1, "O3": -0.05}, "spin_polarisation_at_fermi_level_percent": 96, "whole_band_gap_of_the_insulating_spin_eV": 0.34, "with_spin_orbit": {"sizes_of_spin_moments_μB": {"Ni": 1.51, "Pd": 0.17, "Np": 1.05, "O": {"from": 0.04, "to": 0.3}}, "net_spin_moment_μB_per_formula_unit": 5.0}, "without_it_on_the_same_k_points": {"sizes_of_spin_moments_μB": {"Ni": 1.5, "Pd": 0.17, "Np": 1.14, "O": {"from": 0.05, "to": 0.3}}, "net_spin_moment_μB_per_formula_unit": 5.0}, "list_of_orders": [{"order": "parallel spins", "energy_meV_per_magnetic_atom": 0}, {"order": "spins opposed in none of the Ni–Ni pairs at 2.99 Å, none of the Ni–Np pairs at 3.59 Å and half at 3.71 Å", "energy_meV_per_magnetic_atom": 19.2}, {"order": "Ni opposed to Np (spins opposed in none of the Ni–Ni pairs at 2.99 Å, all of the Ni–Np pairs at 3.59 Å and all at 3.71 Å)", "energy_meV_per_magnetic_atom": 20}, {"order": "spins opposed in all of the Ni–Ni pairs at 2.99 Å, half of the Ni–Np pairs at 3.59 Å and half at 3.71 Å", "energy_meV_per_magnetic_atom": 71}]}, "structure": {"cell": {"a": 6.425, "b": 6.699, "c": 6.182}, "sites": [["Ni", "4k", 0, 0, 0.2415], ["Pd", "2b", 0.5, 0, 0], ["Np", "2c", 0.5, 0, 0.5], ["O", "4g", 0.1972, 0, 0], ["O", "4h", 0.1873, 0, 0.5], ["O", "8n", 0, 0.3016, 0.2424]], "relaxed_in": "r²SCAN+U (U = 2.4 eV on Ni and 1 eV on Np)", "starting_structure": "a calculated one from the Alexandria database"}, "ground_state": {"method": "r²SCAN+U", "program": "dft", "energy_above_hull_meV_per_atom": 96}, "notes_on_the_results": {"notes": ["By their coarse meshes of k-points, the list's energies can be several meV off.", "This is the lowest state found from 22 collinear starts. The list's distances and energies, per Ni or Np atom, are from rougher runs with fewer k-points, on the structure relaxed from parallel spins. With the two compared states relaxed and with the full k-points, the best other state, with Ni opposed to Np, lies 19.4 meV per Ni or Np atom higher. The list leaves out further states, from +22 up.", "The electrons with a U may settle in several states, and this is the lowest that a search found in this cell.", "It is a half-metal, with its gap in the minority spin.", "The crystal comes out as a metal with its U, which suits insulators: a U favours moments, and an order of charges or orbitals that would open a gap can be missed."]}}